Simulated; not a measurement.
{"formula": "Na3Cu(CO3)(PO4)", "space_group": "P2_1/m", "property": "electric field gradients and quadrupole couplings", "method": {"name": "r²SCAN+U (U = 3 eV on Cu)", "program": "dft", "known_error": "In our tests on 74 crystals, none a known magnet or with a U, 83 quadrupole couplings lay typically 10% from the measured ones, but small ones can be far off, and in four salts with nearly degenerate d orbitals Fe's Mössbauer splittings were mostly 1.6 to 3 times too large."}, "notes": ["The gradients are for atoms at rest. Vzz is the tensor's principal value of largest size. A coupling is the size of eQVzz/h, for the isotope's tabulated quadrupole moment Q (Stone, IAEA, INDC(NDS)-0833, 2021). A site's number counts its element's sites in the structure's order.", "The gradients are those of the magnetic state, whose order, uneven filling of the orbitals or slight distortion can give a site a gradient or an asymmetry that the structure's symmetry forbids. Where it makes a site's atoms differ, the largest is given. An NQR line leaves out the hyperfine field of that order, which would split it.", "The remaining notes are on the crystal's structure and ground state.", "In our tests on ten oxides and oxychlorides of divalent Cu, the gap in r²SCAN with a U missed measured ones by 0.4 eV on average, and was from 1.0 too narrow to 0.4 too wide.", "r²SCAN+U can choose the wrong magnetic order, or give one to a crystal that really has none."], "caution": "Some of these results are doubtful; see the notes after them.", "values": {"sites": {"Na1": {"Vzz_1e21_V_per_m2": 1.84, "asymmetry": 0.89, "isotope": "23Na", "quadrupole_coupling_size_MHz": 4.63, "highest_NQR_line_MHz": 2.6}, "Na2": {"Vzz_1e21_V_per_m2": -1.27, "asymmetry": 0.54, "isotope": "23Na", "quadrupole_coupling_size_MHz": 3.18, "highest_NQR_line_MHz": 1.67}, "Cu": {"Vzz_1e21_V_per_m2": -18.6, "asymmetry": 0.47, "Vzz_axis": "at 90° to its shortest bond (to O)", "isotope": "63Cu", "quadrupole_coupling_size_MHz": 98.8, "highest_NQR_line_MHz": 51.2}, "C": {"Vzz_1e21_V_per_m2": 3.01, "asymmetry": 0.2}, "P": {"Vzz_1e21_V_per_m2": -1.4, "asymmetry": 0.32}, "O1": {"Vzz_1e21_V_per_m2": 8.65, "asymmetry": 0.14, "isotope": "17O", "quadrupole_coupling_size_MHz": 5.35, "highest_NQR_line_MHz": 1.6}, "O2": {"Vzz_1e21_V_per_m2": -12.1, "asymmetry": 0.93, "isotope": "17O", "quadrupole_coupling_size_MHz": 7.49, "highest_NQR_line_MHz": 2.0}, "O3": {"Vzz_1e21_V_per_m2": 8.8, "asymmetry": 0.7, "isotope": "17O", "quadrupole_coupling_size_MHz": 5.45, "highest_NQR_line_MHz": 1.51}, "O4": {"Vzz_1e21_V_per_m2": 12.2, "asymmetry": 0.88, "isotope": "17O", "quadrupole_coupling_size_MHz": 7.56, "highest_NQR_line_MHz": 2.04}, "O5": {"Vzz_1e21_V_per_m2": 11.6, "asymmetry": 0.29, "isotope": "17O", "quadrupole_coupling_size_MHz": 7.19, "highest_NQR_line_MHz": 2.12}, "O6": {"Vzz_1e21_V_per_m2": 8.97, "asymmetry": 0.29, "isotope": "17O", "quadrupole_coupling_size_MHz": 5.55, "highest_NQR_line_MHz": 1.64}}}, "structure": {"cell": {"a": 5.124, "b": 6.45, "c": 8.995, "beta": 91.21}, "sites": [["Na", "2e", 0.2237, 0.25, 0.0896], ["Na", "4f", 0.2434, 0.4993, 0.7389], ["Cu", "2e", 0.7727, 0.25, 0.6431], ["C", "2e", 0.7178, 0.25, 0.9404], ["P", "2e", 0.3181, 0.25, 0.4195], ["O", "2e", 0.1845, 0.25, 0.5684], ["O", "2e", 0.4861, 0.25, 0.8864], ["O", "2e", 0.6204, 0.25, 0.4437], ["O", "2e", 0.7628, 0.25, 0.0815], ["O", "2e", 0.9165, 0.25, 0.8523], ["O", "4f", 0.2448, 0.06, 0.3214]], "relaxed_in": "r²SCAN+U (U = 3 eV on Cu)", "starting_structure": "a calculated one from the Materials Project"}, "ground_state": {"method": "r²SCAN+U", "program": "dft", "energy_above_hull_meV_per_atom": 0, "magnetic_order": "antiferromagnetic"}, "notes_on_the_results": {"notes": ["By Löwdin's projections, Cu's d orbitals hold 9.25 electrons, and dxy + dx²−y² − (dxz + dyz)/2 − dz² is −0.67, with z along the axis of Vzz. These counts move charge from anions to cations, so they compare only between sites with like neighbours, and to about 0.03 electron. A positive imbalance makes Vzz more positive, but uneven p orbitals, which aren't counted, often outweigh it.", "Where the asymmetry is near 1, Vzz's sign and axis say little.", "The remaining notes are on the crystal's structure and ground state.", "The electrons with a U may settle in several states, and this is the lowest that a search found in this cell."]}, "run_times": {"this_property": ["r²SCAN+U single point with electric field gradients (52 atoms, 60 k-points, spin-polarised): 88 s on 16 vCPUs (Intel Xeon).", "r²SCAN+U single point (52 atoms, 60 k-points, spin-polarised): 95 s on 16 vCPUs (Intel Xeon).", "Together these used 49 vCPU-minutes."]}}